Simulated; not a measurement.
{"formula": "CuIrTaO6", "space_group": "P4_2nm", "property": "effective masses", "method": {"name": "r²SCAN without spin–orbit coupling or phonons, as the bare bands' conductivity masses, averaged over each edge's carriers at 300 K", "program": "The DFT code and BoltzTraP2 26.3.1", "known_error": "We have no test on magnets or on bands as narrow as its holes', whose masses depend strongly on the functional, and whose real carriers often hop as small polarons."}, "notes": ["A carrier's mass is the harmonic mean over directions.", "The distance to the next band is the least at one k-point, among the states within 0.1 eV of the edge.", "The masses are averaged over magnetic domains.", "Spin–orbit coupling on its heavy atoms can change the masses markedly.", "The moments are held in their order, which a real crystal may have lost at 300 K. Another order, even of nearly the same energy, can halve or double a heavy mass.", "The remaining notes are on the crystal's structure and ground state.", "r²SCAN binds monovalent Cu in oxides too weakly against divalent Cu and the metal, by about 0.1 eV for each Cu atom in our test against measurement. So it makes Cu₂O unstable against CuO and Cu, though the real one is stable.", "The magnetic orders were compared without spin–orbit coupling, which is strong on Ir, and can change which is lowest.", "r²SCAN can choose the wrong magnetic order, or give one to a crystal that really has none."], "caution": "Some of these results are doubtful; see the notes after them.", "values": {"electron_mass_mₑ": 2.4, "electron_masses_by_direction_mₑ": {"in the ab plane": 2.1, "along c": 3.0}, "electron_density_of_states_mass_mₑ": 2.2, "effective_density_of_conduction_states_at_300_K_per_cm3": 8.1e+19, "distance_to_the_next_conduction_band_of_its_spin_eV": 0.05, "hole_mass_mₑ": 4.5, "hole_masses_by_direction_mₑ": {"in the ab plane": 3.8, "along c": 6.8}, "hole_density_of_states_mass_mₑ": 7.4, "effective_density_of_valence_states_at_300_K_per_cm3": 5e+20, "distance_to_the_next_valence_band_of_its_spin_eV": 0.0}, "structure": {"cell": {"a": 4.602, "c": 9.23}, "sites": [["Cu", "2a", 0, 0, 0], ["Ir", "2a", 0, 0, 0.3371], ["Ta", "2a", 0, 0, 0.6656], ["O", "4c", 0.1986, 0.1986, 0.5041], ["O", "4c", 0.1981, 0.1981, 0.1764], ["O", "4c", 0.2064, 0.2064, 0.8279]], "relaxed_in": "r²SCAN", "starting_structure": "a calculated one from the Alexandria database"}, "ground_state": {"method": "r²SCAN", "program": "dft", "energy_above_hull_meV_per_atom": 72, "magnetic_order": "antiferromagnetic"}, "notes_on_the_results": {"notes": ["The gap of these bands, 0.30 eV, is well under HSE06's, 1.49, but HSE06 can overstate the gaps of such compounds, so either may be the nearer.", "The real crystal may be a metal, without these band edges.", "The magnetic cell is twice as large as the crystal's primitive cell. That folds the bands, so the next band can be the same one, brought from another wavevector.", "The remaining notes are on the crystal's structure and ground state.", "In its magnetic order, a distortion strains the crystal by up to 0.5% and shifts atoms by up to 0.05 Å, which is averaged out in the structure that is given.", "The ground state's band edges weren't searched for again with spin–orbit coupling, so its gap with that may be too wide.", "Without a U, the gap in r²SCAN of a compound with moments on an open d shell can be several times too narrow."]}, "run_times": {"this_property": ["r²SCAN single point with band energies, 8 runs (36 atoms, 256 k-points, spin-polarised): from 1.7 min (bands at 48 k-points) to 8.6 min (bands at 259 k-points) on 16 vCPUs, summing to 39 min.", "BoltzTraP2, band interpolation and Boltzmann transport (36 atoms, 24 bands, 554 irreducible k-points): 9 s on 4 vCPUs (Intel Xeon).", "Together these used 11 vCPU-hours."]}}